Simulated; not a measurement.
{"formula": "NbV3O8", "space_group": "Cm", "property": "surface energy and band edges", "of": {"face": "(1 1 0)", "terminations": ["O, with O at 0.34 Å and V at 0.58 Å beneath it as cut", "O, with O at 0.37 Å and Nb at 0.60 Å beneath it as cut"]}, "method": {"name": "r²SCAN+U (U = 1 eV on V) on a slab", "program": "dft"}, "notes": ["The cut breaks 7.4 V–O (1.95 to 2.00 Å) and 2.5 Nb–O (1.97 Å) bonds per nm², for the two new faces together.", "The slab's two sides differ, so its energy and stress are their means, and any pair of numbers is in the order of the terminations.", "With a U, the d or f electrons at a face may have several states, and no other was sought.", "The slab is bare and stoichiometric. A learned potential (PET-OMat) chose its cut.", "The remaining notes are on the crystal's structure and ground state.", "In our tests on oxides, the gap in r²SCAN with a U missed measured ones by 0.5 eV on average, and was about as often too wide as too narrow.", "r²SCAN+U can choose the wrong magnetic order, or give one to a crystal that really has none."], "caution": "Some of these results are doubtful; see the notes after them.", "values": {"mean_surface_energy_J_per_m2": null, "ionisation_energy_eV": null, "electron_affinity_eV": null}, "structure": {"cell": {"a": 12.191, "b": 3.794, "c": 6.59, "beta": 106.45}, "sites": [["Nb", "2a", 0, 0, 0], ["V", "2a", 0.0998, 0, 0.5808], ["V", "2a", 0.2956, 0, 0.9725], ["V", "2a", 0.3963, 0, 0.5445], ["O", "2a", 0.0635, 0, 0.2816], ["O", "2a", 0.1352, 0, 0.9068], ["O", "2a", 0.2497, 0, 0.6453], ["O", "2a", 0.3332, 0, 0.2889], ["O", "2a", 0.4617, 0, 0.9357], ["O", "2a", 0.5569, 0, 0.5713], ["O", "2a", 0.8342, 0, 0.9837], ["O", "2a", 0.9371, 0, 0.6283]], "relaxed_in": "r²SCAN+U (U = 1 eV on V)", "starting_structure": "a calculated one from the Materials Project", "slab": {"atoms": 72, "thickness_A": 21.7, "surface_cell": {"a": 6.38, "b": 6.59, "gamma": 105.7}}}, "ground_state": {"method": "r²SCAN+U", "program": "dft", "energy_above_hull_meV_per_atom": 30, "magnetic_order": "antiferromagnetic"}, "notes_on_the_results": {"notes": ["As cut, the slab has an electric field inside, from a polar cut or from charge that passes between its sides, and it wasn't relaxed. Another termination of this face needn't have one. Such a field tilts a slab's levels, and makes its energy depend on its thickness. So its figures are unreliable, and none is given as a value."], "on_the_method": {"known_error": "None applies, since it gives no value."}}, "run_times": {"this_property": ["The learned potential PET-OMat, first guess at the structure, which DFT may not use (24 atoms): 17 s on 4 vCPUs (Intel Xeon).", "The learned potential PET-OMat, screening and relaxations of candidate slabs, 7 runs: from 9 s (at most 96 atoms) to 6.7 min (at most 96 atoms, 11 faces) on 16 vCPUs, summing to 25 min.", "r²SCAN+U single point, 21 runs (spin-polarised): from 8 s (24 atoms, 42 k-points) to 24 min (72 atoms, 72 k-points, cell with vacuum) on 16 vCPUs, summing to 93 min.", "r²SCAN+U single point (120 atoms, 48 k-points, spin-polarised, cell with vacuum): 26 min on 32 vCPUs (Intel Xeon).", "r²SCAN+U relaxation in a fixed cell, 5 runs (spin-polarised): from 30 s (24 atoms, 42 k-points, 6 steps) to 16 min (144 atoms, 3 k-points, cell with vacuum, 20 steps) on 16 vCPUs (AMD EPYC), summing to 33 min.", "r²SCAN+U single point, with its SCF unconverged, 2 runs (120 atoms, 6 k-points, spin-polarised, cell with vacuum): 66 min to 2.0 h each on 16 vCPUs.", "r²SCAN+U single point, out of memory (120 atoms, 6 k-points, spin-polarised, cell with vacuum): 8 s on 32 vCPUs (Intel Xeon).", "r²SCAN+U single point with band energies (24 atoms, 24 k-points, bands at 1 k-point, spin-polarised): 9 s on 16 vCPUs (AMD EPYC).", "HSE06 single point with band energies (24 atoms, 24 k-points, bands at 2 k-points, spin-polarised): 45 s on 16 vCPUs (AMD EPYC).", "Together these used 103 vCPU-hours.", "These runs were for 7 cuts of its faces together."]}}